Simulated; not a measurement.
{"formula": "Al8SbAs7", "space_group": "F-43m", "property": "vacancy", "of": {"defect": "Sb vacancy", "charge": 0}, "method": {"name": "r²SCAN supercell, relaxed in a fixed cell", "program": "dft", "known_error": "In 25 pure metals the vacancy's energy was 0.3 eV from the measured one on average and up to 1.1 eV off, and five vacancies other than O's in compounds with a gap were 0.2 to 1.1 eV too low; no alloy or metallic compound was checked, and of magnetic compounds only two oxides, whose O vacancies were 0.3 and 0.9 eV too high."}, "notes": ["It is in a supercell of 64 atoms that repeats every 11.5 Å.", "In the compound the chemical potential of Sb is at most its element's, and wherever it is lower, the vacancy costs less by as much.", "Only the neutral defect was calculated, though in a crystal with a gap a charged one may cost less.", "The values leave out spin–orbit coupling.", "The remaining notes are on the crystal's structure and ground state.", "The gap in r²SCAN is typically 20 to 30% too narrow, by our tests.", "With spin–orbit coupling a gap in r²SCAN is usually too narrow, so it needn't be nearer the real one than the gap without."], "caution": "Some of these results are doubtful; see the notes after them.", "structure": {"cell": {"a": 11.485}, "sites": [["Al", "16e", 0.13, 0.13, 0.13], ["Al", "16e", 0.6246, 0.6246, 0.6246], ["Sb", "4a", 0, 0, 0], ["As", "4b", 0.5, 0.5, 0.5], ["As", "24g", 0.5004, 0.25, 0.25]], "relaxed_in": "r²SCAN", "starting_structure": "an ordered model of a disordered alloy, made by putting other elements into a structure from the Materials Project or the Crystallography Open Database and relaxing it with the learned potential PET-OMat"}, "values": {"formation_energy_with_its_atom_put_in_its_element_eV": 3.59, "the_same_with_no_atom_moved_eV": 4.15, "element_as": "rhombohedral Sb (space group R-3m)", "change_of_net_moment_muB": 1.0}, "ground_state": {"method": "r²SCAN", "program": "dft", "energy_above_hull_meV_per_atom": 20, "magnetic_order": "none"}, "notes_on_the_results": {"notes": ["In the unrelaxed cell, electrons or holes crowd the bands, for which our own rough estimate has taken 0.14 eV off. Without such corrections, relaxing gains 0.70 eV.", "Relaxing moves the nearest atoms: 4 Al by 0.38 Å inwards on average.", "The crystal's gap in r²SCAN is 1.38 eV, and the vacancy leaves 1.0 electrons in levels about 0.3 eV under the conduction band. In so small a cell, the vacancy's energy can lie 0.5 eV from a lone one's.", "The final run's finer k-points raised the vacancy's energy by 0.17 eV, which is included. A learned potential (PET-OMat) gave DFT its first guess, and found no other low minimum by pushing the atoms around this vacancy. From the undistorted crystal, DFT reached the same energy."]}, "run_times": {"this_property": ["The learned potential PET-OMat, relaxations of a supercell with a vacancy (63 atoms, 1 defect position): 23 s on 16 vCPUs (Intel Xeon).", "r²SCAN relaxation in a fixed cell, 5 runs (4 k-points): from 12 s (64 atoms, 4 steps) to 20 s (63 atoms, spin-polarised, 2 steps) on 16 vCPUs (AMD EPYC), summing to 86 s.", "r²SCAN single point, 6 runs: from 14 s (16 atoms, 108 k-points) to 49 s (63 atoms, 4 k-points, spin-polarised) on 4 vCPUs (AMD EPYC), summing to 3.8 min.", "r²SCAN single point (63 atoms, 3×3×3 k-mesh, spin-polarised): 43 s on 16 vCPUs (AMD EPYC).", "Together these used 56 vCPU-minutes.", "Its runs, timed or not, include those on the perfect crystal, but not any shared ones behind its element's energy."]}}